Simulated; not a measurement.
{"formula": "Li3Y3HfS8", "space_group": "R-3m", "property": "refractive index and optical absorption", "method": {"name": "r²SCAN by independent particles, moved to HSE06's gap, without excitons, local fields, phonons or spin–orbit coupling", "program": "dft", "known_error": "In our tests on 54 crystals with direct gaps over 1.2 eV, it missed the refractive index measured below the gap by 3% on average, while Abbe numbers were about a quarter too high, and absorption near the edge was often only half the measured."}, "notes": ["The onsets share the error of HSE06's gap. In our tests on 150 semiconductors to which it gave 1 to 4 eV, HSE06 missed the measured gap by 0.3 eV on average, and was up to about 1 eV too narrow in ionic ones.", "The remaining notes are on the crystal's structure and ground state.", "The gap in r²SCAN is typically 20 to 30% too narrow, by our tests."], "values": {"refractive_index_at_long_wavelengths": 2.36, "electronic_permittivity": 5.57, "refractive_index_at_589_nm": 2.5, "refractive_index_at_589_nm_by_polarisation": {"across c": 2.55, "along c": 2.38}, "birefringence_at_long_wavelengths": 0.135, "birefringence_at_589_nm": 0.17, "abbe_number": null, "onset_of_direct_absorption_at_1_per_μm_eV": 3.21, "onset_above_band_gap_eV": 0.6, "onset_of_direct_absorption_at_10_per_μm_eV": 3.74, "direct_absorption_at_589_nm_per_μm": 0, "efficiency_of_an_ideal_solar_cell_0.5_μm_thick_by_direct_absorption_percent": 3.3}, "structure": {"cell": {"a": 7.749, "c": 18.444}, "sites": [["Li", "9d", 0.5, 0, 0.5], ["Y", "9e", 0.5, 0, 0], ["Hf", "3a", 0, 0, 0], ["S", "6c", 0, 0, 0.25], ["S", "18h", 0.1566, 0.8434, 0.0798]], "relaxed_in": "r²SCAN", "starting_structure": "a calculated one from the Alexandria database"}, "ground_state": {"method": "r²SCAN", "program": "dft", "energy_above_hull_meV_per_atom": 0, "magnetic_order": "none"}, "notes_on_the_results": {"notes": ["Every transition is moved up by 0.54 eV, which makes the least direct gap 2.62 eV, as in HSE06. That is also its band gap, to within 0.02 eV.", "The transition across r²SCAN's least direct gap, at Γ, is weak: its Kane energy 2|p|²/m is 0.02 eV, as a mean over polarisations (0.00 across c and 0.05 along c). The first transition at that point whose mean Kane energy is 1 eV or more lies 1.24 eV higher.", "Direct absorption that is under 1 per μm, but can still matter in a thick piece, begins at the least direct gap of 2.62 eV.", "Some polarisation reaches 1 per μm at 3.14 eV, and at 3.50 eV all of them do, a spread of 0.36 eV. By axis, it is first reached at 3.14 eV across c and 3.50 eV along c.", "Up to 10 eV, the mean ε₂, smoothed by 0.1 eV, has peaks of 9.1 at 4.3 eV and 10 at 6.8 eV.", "The mean index rises by 0.1204 from 656 to 486 nm, for an Abbe number of 12.5, which doesn't count, since the crystal absorbs at or near those wavelengths.", "Sunlight (AM1.5G) offers 5.0 mA/cm² above the band gap of 2.61 eV, of which a film 500 nm thick on a mirror, with no reflection at its front, absorbs 1.6. With only the radiative loss of a perfect absorber with that gap, a film's efficiency would be 3.3%."]}, "run_times": {"this_property": ["HSE06 single point with band energies (15 atoms, 3×3×3 k-mesh, bands at 3 k-points): 20 s on 16 vCPUs (Intel Xeon).", "r²SCAN single point with independent-particle optics (15 atoms, 4×4×4 k-mesh, 139 bands, k·p interpolation between the k-points): 53 s on 4 vCPUs (Intel Xeon).", "r²SCAN single point with independent-particle optics (15 atoms, 4×4×4 k-mesh, 1 k-point for the optics, 45 empty bands): 20 s on 4 vCPUs (Intel Xeon).", "Together these used 10 vCPU-minutes."]}}